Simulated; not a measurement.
{"formula": "MgZrPd2Sb2", "space_group": "I-42d", "property": "band gap", "method": {"name": "HSE06, without phonons or spin–orbit coupling, but for the values that name the coupling", "program": "dft", "known_error": "In our tests on nine compounds of Pd, Pt or Ir without moments, none an oxide, fluoride or chloride, HSE06 missed the measured gap by 0.3 eV on average, either way."}, "notes": ["HSE06's band edges were sought on its k-mesh, at points where the ground state's bands lie at or near their edges, and where its own levels pointed to a narrower gap. So a place that symmetry doesn't fix is usually taken from those bands, and is only rough.", "The change that spin–orbit coupling makes to the gap is from HSE06 made self-consistent with it.", "Coordinates of k are in the reciprocal axes of the conventional cell."], "values": {"band_gap_eV": 0.51, "gap_type": "indirect, but nearly direct", "valence_top_at": "Γ", "conduction_bottom_at": "near k = (0, 0, 0.67)", "least_direct_gap_eV": 0.53, "least_direct_gap_at": "Γ", "band_gap_with_spin_orbit_eV": 0.5, "least_direct_gap_with_spin_orbit_eV": 0.52}, "structure": {"cell": {"a": 6.329, "c": 12.722}, "sites": [["Mg", "4a", 0, 0, 0], ["Zr", "4b", 0, 0, 0.5], ["Pd", "8d", 0.2576, 0.25, 0.125], ["Sb", "8c", 0, 0, 0.2469]], "relaxed_in": "r²SCAN", "starting_structure": "a calculated one from the Open Quantum Materials Database"}, "ground_state": {"method": "r²SCAN", "program": "dft", "energy_above_hull_meV_per_atom": 0, "band_gap_eV": 0.39, "band_gap_with_spin_orbit_eV": 0.37, "magnetic_order": "none"}, "notes_on_the_results": {"notes": ["The coupling changes the ground state's gap, and its direct gaps on average, by so little that the bands are taken not to be inverted by it."]}, "run_times": {"this_property": ["HSE06 single point with band energies, 2 runs (12 atoms): 35 s (32 k-points, bands at 3 k-points) and 53 s (75 k-points, bands at 4 k-points) on 16 vCPUs (AMD EPYC).", "HSE06+SOC single point with band energies (12 atoms, 75 k-points, bands at 1 k-point): 4.3 min on 32 vCPUs (AMD EPYC).", "Together these used 2.7 vCPU-hours."]}}